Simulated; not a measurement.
{"formula": "Ti5NbBi2", "space_group": "I4/mmm", "property": "a calculation that gave no result", "of": {"calculation": "the spins' linear response", "settings": {"transition": "Néel", "functional": "r2SCAN"}}, "method": {"name": "the spins' linear response, for the crystal as relaxed in r²SCAN", "program": "dft"}, "notes": ["The remaining notes are on the crystal's structure and ground state.", "r²SCAN can give a metal moments that are too large, or that the real one lacks, and can choose the wrong order."], "caution": "The crystal's structure or ground state is in some doubt; see the notes after the results.", "structure": {"cell": {"a": 4.993, "c": 12.135}, "sites": [["Ti", "2a", 0, 0, 0], ["Ti", "8g", 0, 0.5, 0.1186], ["Nb", "2b", 0, 0, 0.5], ["Bi", "4e", 0, 0, 0.2491]], "relaxed_in": "r²SCAN", "starting_structure": "a calculated one from the Alexandria database"}, "ground_state": {"method": "r²SCAN", "program": "dft", "energy_above_hull_meV_per_atom": 39, "magnetic_order": "antiferromagnetic"}, "notes_on_the_results": {"notes": ["The calculation in r²SCAN gave no ordering temperature. The response couldn't be completed, as happens where a moment dies on the finer mesh or the state is unstable, so there are no values.", "The remaining notes are on the crystal's structure and ground state.", "Another structure of this formula, one built by analogy with a form of Ti₅NbSb₂, in space group P-4m2, lies 13 meV per atom below the crystal.", "In its magnetic order, a distortion strains the crystal by up to 0.2% and shifts atoms by up to 0.02 Å, which is averaged out in the structure that is given."]}, "run_times": {"this_calculation": ["r²SCAN single point (16 atoms, 54 k-points, spin-polarised, light settings): 25 s on 4 vCPUs (Intel Xeon).", "r²SCAN single point with exchange couplings, stopped by an error (16 atoms, 288 k-points, spin-polarised): 6.0 min on 16 vCPUs (Intel Xeon).", "Together these used 97 vCPU-minutes."]}}